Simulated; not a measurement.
{"material": "amorphous Al₅₃Hf₃₆Si₁₁ oxide", "nominal_atomic_percent": {"Al": 19.38, "Hf": 13.16, "O": 63.44, "Si": 4.02}, "how_its_cells_were_made": "The learned potential PET-MAD-S 1.6 cooled 6 melts of about 100 atoms (starting temperature 3900 to 4400 K) at 87 to 96 K/ps, with its pressure corrected to DFT's, to 45% of their starting temperature, and then to 300 K in a few ps. VASP, in r²SCAN+rVV10 without spin, then relaxed each glass's atoms and volume at 0 K. Springs kept the hot anions from pairing. So fast a quench leaves more disorder than a real glass has, and the composition may really crystallise or unmix.", "cell": "Number 3 of 6. One cell's values scatter about the glass's.", "atoms_in_the_cell": {"Al": 20, "Hf": 13, "O": 64, "Si": 4}, "structure": {"method": "A learned potential's quench, last relaxed in r²SCAN+rVV10 by our DFT code.", "cubic_cell_side_angstrom": 10.806, "positions_angstrom": {"Al": [[7.32, 7.75, 1.21], [0.62, 10.42, 1.15], [2.18, 9.39, 9.6], [2.44, 3.59, 8.24], [9.65, 6.74, 2.59], [9.08, 5.89, 5.33], [0.77, 8.95, 7.04], [6.38, 0.56, 7.7], [7.64, 3.49, 6.64], [0.21, 2.68, 0.56], [8.49, 8.15, 7.54], [8.55, 2.36, 9.19], [6.72, 1.83, 3.91], [4.32, 5.81, 4.59], [6.49, 6.38, 6.93], [6.66, 6.81, 3.64], [3.14, 0.46, 7.84], [7.96, 2.74, 1.01], [10.3, 4.32, 8.5], [1.88, 7.67, 1.67]], "Hf": [[5.07, 5.85, 1.28], [9.48, 3.59, 3.37], [0.85, 2.44, 5.99], [2.96, 6.85, 7.77], [5.57, 8.3, 9.08], [4.49, 2.63, 5.88], [8.36, 10.29, 10.2], [2.45, 5.07, 0.18], [2.53, 3.59, 3.21], [5.73, 3.75, 9.23], [1.43, 6.93, 4.73], [3.2, 1.68, 0.14], [10.31, 7.46, 10.19]], "O": [[3.09, 0.16, 9.63], [4.9, 2.2, 10.19], [0.7, 8.6, 8.99], [3.04, 10.63, 4.23], [8.56, 4.18, 5.18], [1.09, 1.16, 0.48], [2.17, 9.9, 7.53], [6.98, 6.12, 1.96], [2.34, 5.36, 8.88], [4.61, 5.01, 10.25], [0.77, 10.42, 2.87], [1.18, 7.25, 6.84], [6.93, 2.17, 8.21], [8.46, 6.57, 6.78], [2.2, 1.89, 7.49], [4.88, 6.58, 3.15], [9.05, 3.36, 7.7], [7.42, 3.73, 10.42], [3.32, 6.58, 5.8], [0.85, 3.94, 7.36], [3.81, 4.22, 1.68], [9.05, 7.48, 1.08], [6.75, 8.46, 2.92], [8.07, 1.38, 10.7], [3.25, 1.58, 2.21], [7.42, 2.94, 2.73], [7.19, 9.66, 0.95], [9.64, 2.49, 1.64], [7.67, 0.07, 6.57], [9.2, 0.63, 8.57], [8.62, 8.42, 9.27], [8.48, 6.85, 3.97], [0.98, 6.53, 0.42], [4.44, 4.06, 4.51], [0.48, 3.07, 4.08], [10.06, 5.92, 9.07], [1.05, 9.08, 5.18], [6.05, 7.44, 10.79], [6.06, 6.25, 5.23], [3.54, 8.32, 9.14], [0.43, 7.38, 2.84], [4.97, 10.39, 2.27], [6.74, 8.16, 7.4], [6.66, 4.69, 7.5], [10.73, 5.73, 4.97], [1.81, 9.19, 0.59], [4.13, 3.63, 7.62], [3.31, 6.78, 1.0], [2.55, 8.34, 3.24], [2.3, 3.15, 9.96], [6.62, 2.49, 5.57], [9.75, 9.34, 6.96], [4.99, 6.64, 7.96], [7.32, 0.3, 3.29], [5.01, 1.44, 4.09], [9.68, 5.05, 2.27], [10.19, 3.13, 9.86], [2.64, 2.42, 5.02], [1.34, 3.77, 1.43], [10.27, 1.01, 6.14], [4.72, 0.76, 7.09], [6.38, 10.19, 9.06], [10.01, 9.85, 0.32], [2.43, 5.46, 3.75]], "Si": [[4.03, 0.55, 3.2], [6.56, 10.0, 2.44], [9.21, 0.14, 7.0], [1.78, 9.66, 3.85]]}}, "density": {"method": "The volume that VASP's r²SCAN+rVV10 gave after the learned potential's quench.", "known_error": "It was 4% from the measured density (root mean square) in 45 oxide glasses and dense films.", "g_per_cm3": 5.26}, "thermal_conductivity": {"method": "Calculated by the harmonic theory of Allen and Feldman, in r²SCAN+rVV10 without spin, by our plane-wave PAW DFT code. That relaxed the cell's atoms again at its volume, to 0.003 eV/Å, and found its force constants by perturbation theory, at 500 eV and Γ. They were interpolated to 4×4×4 wavevectors, with the long-ranged forces of the Born charges. A mode's diffusivity sums its couplings to the others by the heat flux, and we gave that sum's delta function a Gaussian's standard deviation of 1.4 meV, which is four spacings of the lower half of the modes. The modes have Bose–Einstein statistics, and the structure is frozen at every temperature. Anharmonicity, the long free paths of sound waves, any electrons' heat and a film's interfaces are left out.", "known_error": "It usually reads low, and it failed its check on films. For about 55 bulk oxide glasses at room temperature, it gave a median 0.8 of the measured value, and 0.65 to 1.1 for eight in ten. About a quarter of those were measured as diffusivities, which we multiplied by our own heat capacities. For 19 oxide and nitride films the median was 0.8 too, but that range was 0.5 to 1.6, and it predicted the changes between one laboratory's films no better than assuming none. In–Zn and In–Ga–Zn oxides read 0.45 to 0.75, and no oxide of Hf or Zr could be checked. Other temperatures are nearly unchecked, and the cold values can be much lower still, as Si₃N₄'s was at 100 K.", "cautions": ["Some of these results are doubtful; see the notes after them."], "at_300_k_w_per_m_k": 0.835, "along_x_y_and_z_at_300_k_w_per_m_k": [0.837, 0.778, 0.89], "by_temperature_w_per_m_k": {"100 K": 0.362, "150 K": 0.533, "200 K": 0.664, "250 K": 0.762, "300 K": 0.835, "400 K": 0.93, "500 K": 0.985, "600 K": 1.02}, "notes_on_the_results": {"cautions": ["In this cell, some interpolated modes away from Γ are imaginary, and are left out."]}}, "dielectric_response": {"method": "Perturbation theory in r²SCAN+rVV10 by our DFT code, on a shifted 2×2×2 mesh, with the ions' part from the harmonic modes at Γ. One soft mode can dominate that part in a cell.", "known_error": "These weren't themselves checked against measurements. In 356 oxide cells both constants were a median 2% above those of a method in VASP, whose static constant erred by about 25% against measured oxides. That one was 1.6 to 1.8 times too high for five of nine films with much La or Zr, and only 0.4 to 0.6 of the four highest measured constants, those of Nb₂O₅, SrTa₂O₆, LaLuO₃ and a bismuth borate.", "electronic_dielectric_constant": 3.13, "static_dielectric_constant": 10.4, "mean_born_charges_e": {"Al": 2.84, "Hf": 4.51, "O": -2.01, "Si": 3.31}}, "run_times": ["r²SCAN+rVV10 relaxation, perturbation theory with a field and Allen–Feldman sums in our DFT code (101 atoms): 542 s on 16 vCPUs (AMD EPYC)."]}